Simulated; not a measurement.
{"step": "AlH2Cl* → AlHCl* + H*", "face": "NiAl(100)", "about": "Part of a network of reactions for the thermal atomic layer deposition of NiAl on itself. The slab was cut from the crystal at rev-vdW-DF2's lattice (a = 2.881 Å), and is 8.6 Å thick, with its lowest 57% of atoms held and Al outermost. In rev-vdW-DF2 its surface energy is 26% above that of the lowest face that was tried, (110), at chemical potentials midway between those of the film's equilibria with its two neighbouring solids. In rev-vdW-DF2's tests of this slab with Cl, CO and an adatom, a finer k-mesh than the energies' moved an energy of adsorption by up to 0.02 eV (1.4%), a wider cell (where the site was the same) by 0.007 eV (0.4%), and more held layers by 0.03 eV (1.9%), where the percentages are of those energies' mean size.", "method": "Plane-wave PAW DFT in our DFT code. rev-vdW-DF2 made the structures and vibrations, from starts that learned potentials proposed, and r²SCAN+rVV10, optB88-vdW and RPBE are single points on those structures. optB88-vdW is close kin to rev-vdW-DF2, so their agreement shows little, and RPBE has no dispersion, so it binds large fragments too weakly. A star marks what is adsorbed. Each fragment is alone in its cell on a clean face, where a film that grows is crowded and rough. Energies are electronic, with no zero-point energy unless they say so. The slab is Al48Ni36, with its lowest 48 atoms held, in a cell of 1.00 nm² by 25 Å, with a dipole correction. Its k-mesh is 2×2 shifted for structures and 3×3 shifted for energies, which are extrapolated from a Gaussian smearing of 0.2 eV. Each energy had a search for lower electronic states. rev-vdW-DF2's also tested for a magnet, and the other methods have spin only where it found one. Wavenumbers are with the slab held still, so by the reduced mass the stretch of a bond to one of its atoms is too low, by up to about half where that atom is much the lighter. Reactants and products are each at their lowest found, and apart, from runs that aren't among those timed here. Free molecules and solids were relaxed in rev-vdW-DF2 too, in cells and meshes of their own, and each method has one cutoff for them and the slab. Atoms count as bonded within 1.22 times the sum of their covalent radii plus 0.1 Å, and hollows of different stacking aren't told apart.", "search": "The learned potential PET-MAD began 18 scans and 40 guesses with the bonds half made, and refined the lowest, which it also tried at 24 other places. Another learned potential climbed from 32 copies of the lowest tops. DFT tried 2 of the lowest paths, and a lower one may exist. Moves between sites and conformers are taken to be faster than the step. One calculator jumped between all these structures, which is the likely cause of any warning on its trajectory's energy.", "known_errors": ["Against 15 barriers of small molecules on Ru, Rh, Ir and NiAl, derived from measurements (three are those of functionals that match molecular beams, one of them RPBE), the mean absolute error was 0.41 eV (46% of the mean size) in rev-vdW-DF2, 0.50 (55%) in r²SCAN+rVV10, 0.35 (39%) in optB88-vdW and 0.16 (18%) in RPBE. On average rev-vdW-DF2 put the 7 from the gas 0.56 eV (77%) too low, the 5 splittings on the surface 0.29 eV (31%) too low and the 3 recombinations 0.28 eV (22%) too high. In rev-vdW-DF2, 29 differences between them of over 0.2 eV (0.87 on average) were 58% off, and 86% had the right sign. So rev-vdW-DF2 missed our pass mark (0.2 eV and 25%, with differences under 50% off and 85% right in sign). RPBE met it. Trends between faces are barely tested. No measured case had a halogen, a precursor or a large ligand, or was on Mo or a silicide.", "In all 26 whole reactions that were checked against tabulated enthalpies (of metal halides, carbonyls and RuO₄), all four methods put the way from the gaseous precursor to the film too far uphill, by a mean 1.6 to 1.9 eV a molecule (47% to 57% of the mean size). Their spread doesn't show this error, and how it's shared among the steps is unknown.", "A random 162 steps were searched again on PET-MAD alone, about three times as hard and from another seed. In rev-vdW-DF2 its top was over 0.1 eV lower (about 14% of a typical barrier) in 24, and that much higher in 11. Only 10 of the lower ones were converged saddles that lead to the products, and those were at most 0.5 eV lower.", "As a test of the program alone, VASP made r²SCAN+rVV10 single points on the same structures for 1099 steps of smaller fragments without spin. Its barriers differed from our DFT code's by a mean 0.004 eV (0.6% of their mean size), and by at most 0.03."], "outcome": "The top is a saddle that was converged on DFT's forces, with a negative curvature along its mode. DFT relaxations from its two sides gave the structures before and after it. Those could stop at 0.05 eV/Å, so either may be a shelf and no true minimum.", "top_above_the_reactants_eV": {"rev-vdW-DF2": 0.4, "r²SCAN+rVV10": 0.49, "optB88-vdW": 0.4, "RPBE": 0.36, "range": "0.13 eV, 32% of their mean size (0.09 eV without RPBE)"}, "top_above_the_free_molecule_eV": {"rev-vdW-DF2": -2.26, "r²SCAN+rVV10": -2.49, "optB88-vdW": -2.24, "RPBE": -1.84, "range": "0.65 eV, 29% of their mean size (0.25 eV without RPBE)", "signs": "agree"}, "reaction_energy_eV": {"rev-vdW-DF2": -0.15, "r²SCAN+rVV10": -0.12, "optB88-vdW": -0.17, "RPBE": -0.21, "range": "0.09 eV, 55% of their mean size (0.05 eV without RPBE)", "signs": "agree"}, "rates": {"about": "By transition-state theory, at kT/h over the highest in free energy of the top and the two sides, with no tunnelling, diffusion or count of equivalent paths. Where two fragments meet, a constant is per site, and is to be multiplied by both coverages. The adsorbate's atoms vibrate harmonically on a rigid slab, with imaginary modes and those under 50 cm⁻¹ raised to that, which understates the entropy of what is loosely bound.", "°C": [200, 300, 400], "forward": {"rev-vdW-DF2_zero_point_change_to_the_top_eV": -0.06, "rev-vdW-DF2_prefactor_over_the_top_at_300_°C_per_s": "1.1e+13", "log10_rate_constant_per_s": {"rev-vdW-DF2": [9.4, 10.1, 10.6], "r²SCAN+rVV10": [8.4, 9.3, 9.9], "optB88-vdW": [9.4, 10.1, 10.6], "RPBE": [9.9, 10.5, 10.9], "range": [1.5, 1.2, 1.0], "range_without_RPBE": [1.0, 0.8, 0.7]}}, "backward": {"rev-vdW-DF2_zero_point_change_to_the_top_eV": -0.03, "rev-vdW-DF2_prefactor_over_the_top_at_300_°C_per_s": "6.4e+12", "log10_rate_constant_per_s": {"rev-vdW-DF2": [7.3, 8.3, 9.0], "r²SCAN+rVV10": [6.6, 7.7, 8.5], "optB88-vdW": [7.1, 8.1, 8.8], "RPBE": [7.1, 8.1, 8.8], "range": [0.7, 0.6, 0.5], "range_without_RPBE": [0.7, 0.6, 0.5]}}, "from_the_gas": {"about": "Of an ideal gas that is trapped at every collision, and then either leaves or takes this step, on 15 sites a nm².", "collisions_per_site_and_s_at_10_Pa": [10000.0, 9100.0, 8400.0], "log10_chance_per_collision": {"rev-vdW-DF2": [0.0, 0.0, 0.0], "r²SCAN+rVV10": [0.0, 0.0, 0.0], "optB88-vdW": [0.0, 0.0, 0.0], "RPBE": [0.0, 0.0, 0.0], "range": [0.0, 0.0, 0.0], "range_without_RPBE": [0.0, 0.0, 0.0]}}}, "in_rev-vdW-DF2": {"apart": {"AlH2Cl*": "Al to 4 Al; H to 1 Al (×2)", "AlHCl*": "Al to 4 Al; H to 1 Al", "H*": "H to 1 Al"}, "along_the_path": {"before": {"eV_against_the_top_on_the_structures_mesh": -0.27, "parting_Al1–H3_Å": 1.89, "bonded": "Al to 4 Al; H to 1 Al (×2)"}, "top": {"eV_against_the_top_on_the_structures_mesh": 0.0, "parting_Al1–H3_Å": 2.83, "bonded": "Al to 4 Al; H to 1 Al (×2)"}, "after": {"eV_against_the_top_on_the_structures_mesh": -0.46, "parting_Al1–H3_Å": 4.41, "bonded": "Al to 4 Al; H to 1 Al (×2)"}}, "at_the_top": {"bonds_to_the_slab_Å": {"Al1–Al(s)": [2.68, 2.73, 2.77, 2.8], "H3–Al(s)": [1.67], "H4–Al(s)": [1.69]}, "own_bonds_Å": {"Al1–Cl2": 2.13, "Al1–H4": 1.81}, "bader_charge_e": -1.24, "bader_charges_e": {"Al1": 1.12, "Cl2": -0.81, "H3": -0.72, "H4": -0.83}, "work_function_eV": {"clean": 4.22, "with_it": 5.07}, "largest_move_of_a_slab_atom_Å": 0.15, "wavenumbers_cm-1": "451i 47 53 133 149 183 492 509 530 1028 1474 1506", "structure_Å": "Al1 0.00 0.00 1.90; Cl2 0.05 -0.15 4.02; H3 0.01 -2.80 1.45; H4 -0.28 1.77 1.67; Al(s) 2.06 0.30 0.13; Al(s) -1.93 -0.46 0.09; Al(s) 0.47 -2.04 0.04; Al(s) -0.33 1.99 -0.01"}}, "notes": ["No barrier was sought between the gas and its adsorbed state."], "run_times": ["a search for a fragment's poses with the learned potential PET-MAD (88 atoms): 239 s on 16 vCPUs (Intel Xeon).", "a search for a step's saddles with the learned potential PET-MAD (88 atoms): 869 s on 16 vCPUs (AMD EPYC).", "rev-vdW-DF2 search for a saddle and its ends in our DFT code, with the learned potential PET-MAD choosing the steps (88 atoms): 485 s on 16 vCPUs (Intel Xeon).", "rev-vdW-DF2 relaxation of a slab in our DFT code (84 atoms): 53 s on 16 vCPUs (Intel Xeon).", "rev-vdW-DF2 single point on a slab in our DFT code, with a search for lower electronic states, 3 runs (84 to 88 atoms): 25 to 516 s each on 16 vCPUs (AMD EPYC, Intel Xeon).", "r²SCAN+rVV10 single point on a slab in our DFT code, with a search for lower electronic states, 2 runs (84 to 88 atoms): 115 to 214 s each on 16 vCPUs (AMD EPYC, Intel Xeon).", "optB88-vdW single point on a slab in our DFT code, with a search for lower electronic states, 2 runs (84 to 88 atoms): 37 to 93 s each on 16 vCPUs (AMD EPYC, Intel Xeon).", "RPBE single point on a slab in our DFT code, with a search for lower electronic states, 2 runs (84 to 88 atoms): 32 to 58 s each on 16 vCPUs (AMD EPYC, Intel Xeon).", "searches for saddles and their ends with a learned potential, and not DFT (88 atoms): 6 s on one shared H100.", "rev-vdW-DF2 force constants of an adsorbate by finite differences in our DFT code (88 atoms): 364 s on 16 vCPUs (Intel Xeon)."]}